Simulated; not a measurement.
{"formula": "Na2In2Te3Se", "space_group": "C2", "property": "Bader charges", "method": {"name": "r²SCAN+rVV10, with Bader's analysis of the density", "program": "our DFT code", "known_error": "In our tests on over 100 crystals, our DFT code's and VASP's mean charges of an element differed by 0.01 e in the median, and by about 0.3 e at most, in perchlorates, where our DFT code's match a calculation with all the electrons."}, "notes": ["A Bader charge is not an oxidation state: in a salt it's usually smaller, and in an alloy it also counts how the atoms share the space.", "Our own script averages the atoms' charges, and gives any maximum of the density on a bond between two like atoms of a non-metal or metalloid to those atoms.", "The values leave out spin–orbit coupling.", "The remaining notes are on the crystal's structure and ground state.", "The gap in r²SCAN+rVV10 is typically 20 to 30% too narrow, by our tests.", "With spin–orbit coupling a gap in r²SCAN+rVV10 is usually too narrow, so it needn't be nearer the real one than the gap without."], "values": {"mean_charges_e": {"Na": 0.85, "In": 0.94, "Te": -0.85, "Se": -1.02}, "mean_basin_volumes_Å3": {"Na": 11.3, "In": 23.4, "Te": 55.1, "Se": 45.0}}, "structure": {"cell": {"a": 12.812, "b": 7.23, "c": 7.106, "beta": 121.77}, "sites": [["Na", "4c", 0.1077, 0, 0.8446], ["In", "4c", 0.1226, 0.4741, 0.3801], ["Te", "2a", 0, 0.6924, 0], ["Te", "4c", 0.249, 0.7262, 0.7238], ["Se", "2b", 0, 0.2714, 0.5]], "relaxed_in": "r²SCAN+rVV10", "starting_structure": "a calculated one from the Open Quantum Materials Database"}, "ground_state": {"method": "r²SCAN+rVV10", "program": "our DFT code", "energy_above_hull_meV_per_atom": 29, "magnetic_order": "none"}, "run_times": {"this_property": ["Our DFT code, r²SCAN+rVV10 single point with Bader charges (8 atoms, 144 k-points): 64 s on 4 vCPUs (Intel Xeon)."]}}